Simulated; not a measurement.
{"formula": "Ra2Cu(PO4)2", "space_group": "C2/m", "property": "relaxed structure and formation energy", "method": {"name": "r²SCAN+U (U = 3 eV on Cu)", "program": "dft", "known_error": "On oxides, oxysalts and halides of mono- and divalent Cu in our tests, each left out of the fit of its elements' energies, it missed measured formation enthalpies by 0.02 eV per atom on average."}, "notes": ["A learned potential took the relaxation's first steps, and DFT finished it. No distortion of lower symmetry was looked for, except any that an order of spins or orbitals brings, so the crystal may be unstable against one.", "The values with spin–orbit coupling rest on a further run, with no atom moved and the spins started along c. All the others leave it out.", "The hull is built from a list of measured and predicted phases of these elements, in the same method. Most of those were relaxed by a learned potential and then loosely by DFT, which in a few left the potential's cell as it was.", "The energies of the metals with a U, and of O₂, F₂ and Cl₂, each have a shift that is fitted to measured formation enthalpies.", "A label such as O1 counts that element's sites, in the structure's order.", "The formation energy is relative to bcc Ra, Cu's fitted energy, black P (measured enthalpies usually start from red P or else from white P, which lies higher) and O₂'s fitted energy.", "Our list of phases has no other structure of this formula, so none was compared.", "Nearly all the compounds of Ra from which the hull is built are copies of like elements' compounds, so a missing competing phase is likelier than usual.", "Radium has no stable isotope, so this crystal is radioactive.", "Its gap is called direct or indirect in the zone of the magnetic cell, which is twice as large as the crystal's primitive cell and folds its bands.", "In our tests on ten oxides and oxychlorides of divalent Cu, the gap in r²SCAN with a U missed measured ones by 0.4 eV on average, and was from 1.0 too narrow to 0.4 too wide.", "r²SCAN+U can choose the wrong magnetic order, or give one to a crystal that really has none."], "caution": "Some of these results are doubtful; see the notes after them.", "structure": {"cell": {"a": 12.573, "b": 5.175, "c": 7.048, "beta": 105.47}, "sites": [["Ra", "4i", 0.3255, 0, 0.2851], ["Cu", "2a", 0, 0, 0], ["P", "4i", 0.3716, 0, 0.8013], ["O", "4i", 0.253, 0, 0.6653], ["O", "4i", 0.4548, 0, 0.6801], ["O", "8j", 0.1176, 0.2568, 0.0634]], "relaxed_in": "r²SCAN+U (U = 3 eV on Cu)", "before_relaxation": {"source": "a guess, made by putting other elements into another crystal's structure, with its cell estimated from like compounds, by learned potentials and a fit to DFT's volumes", "space_group": "C2/m", "cell": {"a": 12.384, "b": 5.233, "c": 7.001, "beta": 105.1}, "sites": [["Ra", "4i", 0.3265, 0, 0.2812], ["Cu", "2a", 0, 0, 0], ["P", "4i", 0.3661, 0, 0.799], ["O", "4i", 0.2467, 0, 0.6579], ["O", "4i", 0.4525, 0, 0.6783], ["O", "8j", 0.1238, 0.2606, 0.0647]]}}, "values": {"formation_energy_eV_per_atom": -2.724, "energy_above_hull_meV_per_atom": 0, "band_gap_eV": 2.45, "gap_is_direct": false, "least_direct_gap_eV": 2.48, "density_g_per_cm3": 5.3, "volume_Å3_per_atom": 17.0, "magnetic_order": "antiferromagnetic", "kind_of_order_is_decided_in_this_method": true, "net_moment_μB_per_formula_unit": 0.0, "formation_energy_with_spin_orbit_eV_per_atom": -2.723, "band_gap_with_spin_orbit_eV": 2.44, "dimensions_of_bonding": 3, "is_polar": false, "nearest_neighbours_Å": {"P–O": 1.52, "Cu–O": 1.95, "Ra–O": 2.71}, "neighbours": {"Ra": "9 O at 2.71 to 3.05 Å", "Cu": "4 O at 1.95 Å [CuO₄ square, angles 86 to 94°]", "P": "4 O (1 at 1.52, 1 at 1.54 and 2 at 1.56 Å)", "O1": "1 P at 1.54 Å and 3 Ra (2 at 2.82 and 1 at 3.05 Å)", "O2": "1 P at 1.52 Å and 2 Ra at 2.71 and 2.83 Å", "O3": "1 P at 1.56 Å, 1 Cu at 1.95 Å (P–O–Cu 129°) and 2 Ra at 2.98 and 3.01 Å"}, "lowest_mixture_of_other_formulas": [{"formula": "Ra2P2O7", "space_group": "Pnma", "share_of_atoms": 0.846, "formation_energy_eV_per_atom": -3.057, "structure_is_by_analogy": true}, {"formula": "CuO", "space_group": "C2/c", "share_of_atoms": 0.154, "formation_energy_eV_per_atom": -0.813, "structure_is_from": "the Materials Project"}], "energy_above_that_mixture_meV_per_atom": -13}, "notes_on_the_results": {"notes": ["Through its 9 O, Ra shares edges with 5 Ra, 1 Cu and 4 P, and corners with 2 Ra, 2 Cu and 1 P. Through its 4 O, Cu shares edges with 2 Ra, and corners with 4 Ra and 4 P. Through its 4 O, P shares edges with 4 Ra, and corners with 1 Ra and 2 Cu.", "The relaxed crystal is itself among the listed phases, one built by analogy with a form of Ba₂CuP₂O₈.", "Occupations of the d shells' natural orbitals, out of 1 for each spin, with U = 3 eV on Cu: Cu, majority 1.00 × 3, 0.99, 0.98 and minority 1.00 × 3, 0.98, 0.33.", "The electrons with a U may settle in several states, and this is the lowest that a search found in this cell."]}, "run_times": {"relaxation_and_ground_state": ["The learned potential PET-MAD, first guess at the structure, which DFT may not use (13 atoms): 8 s on 4 vCPUs (AMD EPYC).", "r²SCAN+U single point, 6 runs (13 atoms): from 14 s (48 k-points, light settings) to 48 s (48 k-points, spin-polarised) on 4 vCPUs (Intel Xeon), summing to 3.4 min.", "r²SCAN+U single point, 9 runs (spin-polarised): from 13 s (26 atoms, 18 k-points, light settings) to 82 s (26 atoms, 96 k-points) on 16 vCPUs (Intel Xeon), summing to 4.0 min.", "r²SCAN+U search for the lowest filling of the orbitals, 2 runs (spin-polarised, light settings): 13 s (13 atoms, 15 k-points) and 42 s (26 atoms, 8 k-points) on 4 vCPUs (Intel Xeon).", "r²SCAN+U relaxation (13 atoms, 48 k-points, spin-polarised, 8 steps): 86 s on 16 vCPUs (Intel Xeon).", "r²SCAN+U single point with band energies, 4 runs (26 atoms, spin-polarised): from 23 s (18 k-points, bands at 13 k-points) to 1.9 min (96 k-points, bands at 108 k-points) on 16 vCPUs, summing to 4.2 min.", "r²SCAN+U+SOC single point with band energies (26 atoms, 18 k-points, bands at 13 k-points): 5.0 min on 16 vCPUs (Intel Xeon).", "Together these used 4.2 vCPU-hours."]}}